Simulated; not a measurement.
{"formula": "Ag2InBS4", "space_group": "I-4", "property": "lattice thermal conductivity", "of": {"temperature_K": 600}, "method": {"name": "the phonons' Boltzmann equation with three-phonon, four-phonon and isotope scattering, and wave-like tunnelling between branches, on forces from r²SCAN", "program": "The DFT code, phono3py 4.13 and FourPhonon 1.3, with our own scripts for the force constants", "known_error": "In our tests near 300 K, some in PBEsol, crystals that were too anharmonic for this method or had imaginary modes came out at 0.3 to 4 times the measured value."}, "notes": ["The crystal is taken as perfectly ordered, and any mixing of its elements on one kind of site, as in a solid solution, would usually lower the conductivity, and greatly if their masses differ widely.", "An element's sites are numbered in the order in which the structure lists them.", "Wavevectors q are in the reciprocal axes of the conventional cell.", "The remaining notes are on the crystal's structure and ground state.", "r²SCAN puts Cu's and Ag's filled d levels too high, so such a compound's gap is typically 0.6 to 1.1 eV too narrow, and can close."], "caution": "Some of these results are doubtful; see the notes after them.", "structure": {"cell": {"a": 5.657, "c": 10.108}, "sites": [["Ag", "2a", 0, 0, 0], ["Ag", "2c", 0, 0.5, 0.25], ["In", "2b", 0, 0, 0.5], ["B", "2d", 0, 0.5, 0.75], ["S", "8g", 0.1993, 0.2954, 0.6437]], "relaxed_in": "r²SCAN", "starting_structure": "a calculated one, made by putting other elements into a structure from the Materials Project or the Crystallography Open Database and relaxing it with the learned potential PET-OMat"}, "values": {"conductivity_W_per_m_K": null}, "ground_state": {"method": "r²SCAN", "program": "dft", "energy_above_hull_meV_per_atom": 23, "magnetic_order": "none"}, "notes_on_the_results": {"notes": ["The conductivity isn't settled, since at 600 K the calculated widths of its phonons are on average 10.0% of their frequencies, and we trust this perturbation theory only up to 8%. Without four-phonon scattering, whose calculated rates are unsure once they are so high, the mean width would be 6.3%. The fitted force constants give no imaginary phonon.", "The solution itself came to 0.42 W/(m K), as a mean over directions. That and the figures below may be far off, and count as no values. In our tests, crystals that were too anharmonic mostly came out at 0.4 to 0.9 times their measured conductivities, but CuI at 4 times. The force constants were fitted to the forces in 178 randomly displaced supercells, with Born charges found by perturbation theory with r²SCAN.", "By direction, the solution came to 0.45 W/(m K) in the plane of a and b, and 0.34 along c.", "The heat capacity is 1.97 MJ/(m³ K). In displacements as large as classical thermal motion's, the cubic forces are 28% of the harmonic ones. The strongest bonds set that figure, which says little of a loosely held atom. Over all the modes, most of which carry little heat, the phonons' widths are on average 10.0% of their frequencies, and would be 6.3% without four-phonon scattering. Four-phonon collisions make 41% of the scattering of those that carry the heat.", "Half of the heat is carried by phonons below 40 cm⁻¹, and nine tenths below 167, in a spectrum that reaches 622 and whose widest gap runs from 408 to 570. Half is carried by free paths of over 1.3 nm, in modes that hold 2.5% of the heat capacity. Half is carried by phonons that are faster than 1.3 km/s, and half by those that live longer than 1.3 ps. These medians follow whichever modes still carry the heat, so more scattering can raise them.", "By frequency, in steps of 50 cm⁻¹ from zero, the shares of the heat are 65, 18, 4, 6, 2 and 1%, with 5% above 300. By branch, counted from the lowest at each wavevector, the first 6 carry 18, 20, 14, 6, 15 and 4%, and the other 18 together 22%.", "These are the 8 modes with the largest shares of the heat on this mesh of 1,210 wavevectors, each with its number of equivalent wavevectors, its frequency, speed and lifetime, and their joint share: branch 3 at q = (1/11, 0, 0), ×4, 24 cm⁻¹, 4.3 km/s, 2.7 ps, 3.5%; branch 5 at q = (1/11, 1/11, 0), ×4, 35 cm⁻¹, 4.1 km/s, 2.8 ps, 3.0%; branch 2 at q = (1/11, 0, 0), ×4, 12 cm⁻¹, 2.2 km/s, 7.4 ps, 2.6%; branch 1 at q = (1/11, 0, 1/5), ×8, 14 cm⁻¹, 1.6 km/s, 6.3 ps, 2.3%; branch 5 at q = (1/11, 0, 1/5), ×8, 39 cm⁻¹, 2.9 km/s, 1.9 ps, 2.1%; branch 5 at q = (1/11, 1/11, 1/5), ×8, 46 cm⁻¹, 2.9 km/s, 1.5 ps, 1.6%; branch 1 at q = (1/11, 1/11, 1/5), ×8, 16 cm⁻¹, 1.6 km/s, 4.2 ps, 1.4%; branch 1 at q = (1/11, 1/11, 0), ×4, 13 cm⁻¹, 1.7 km/s, 7.7 ps, 1.4%. The modes nearest Γ also stand for the longer waves that the mesh misses, so their shares, and those of the lowest frequencies, depend on the mesh. The four-phonon rates are sampled at random, so the lifetime and share of a mode that is scattered mostly that way can be far off.", "It would be 51% higher without four-phonon scattering, the same with one isotope of each element, and 1% lower by relaxation times, which treat every collision as resisting the flow. Tunnelling between modes gives 52% of it, or 0.22 W/(m K), which is left out of the shares of the heat above. Our own correction for the longest sound waves, which phono3py's mesh samples poorly, gives 4% of the conductivity. In grains of 100 nm, whose walls scatter every phonon, it is 0.41 W/(m K), or 98% as much. Of the heat in those grains, tunnelling aside, half is carried below 41 cm⁻¹ and nine tenths below 168, and the lowest three branches carry 52%. With the bulk crystal's tunnelling, the conductivity within such a grain is 0.44 W/(m K) along a, 0.44 along b and 0.34 along c. Tunnelling isn't calculated again for the mean values without four-phonon scattering, with one isotope of each element and in grains, but is held at 0.22 W/(m K).", "By the fitted force constants, the lowest optical mode at Γ is 28 cm⁻¹, moving the atoms mostly perpendicular to c, with 78% of its kinetic energy on Ag (47% on Ag2 and 31% on Ag1) and 14% on S; and the lowest mode of the waves that double the cell, at q = (1/2, 0, 1/2), is 31 cm⁻¹, with 67% of its kinetic energy on Ag (39% on Ag2 and 28% on Ag1), 16% on S and 16% on In. Under 40 cm⁻¹ the fit can be off by tens of cm⁻¹, and can hide a weak instability.", "At 600 K its phonons are strongly damped. Heat then also shifts their frequencies, which is left out, and can change the value by a third or more.", "A separate calculation of its harmonic spectrum, by frozen waves, found no imaginary mode at its own wavevectors."]}, "run_times": {"this_property": ["Drawing of randomly displaced supercells: 2 s on 4 vCPUs (AMD EPYC).", "r²SCAN single point, 66 runs: from 7 s (40 atoms, 9 k-points) to 17 s (40 atoms, 12 k-points) on 16 vCPUs (AMD EPYC), summing to 12 min.", "r²SCAN single point, 116 runs: from 12 s (24 atoms, 12 k-points) to 36 s (40 atoms, 2×2×2 k-mesh) on 4 vCPUs (AMD EPYC), summing to 43 min.", "r²SCAN DFPT permittivity and Born charges with their ground state (8 atoms, 5×5×5 k-mesh, further k-points of its own for the field's response): 2.7 min on 4 vCPUs (AMD EPYC 7R43).", "phono3py and FourPhonon, phonon Boltzmann transport with three-phonon scattering and randomly sampled four-phonon processes, after a fit of force constants to given forces (8 atoms, 1,210 three-phonon q-points): 2.6 min on 16 vCPUs (Intel Xeon).", "Together these used 6.8 vCPU-hours."]}}